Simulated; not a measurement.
{"formula": "Cr2FeGeN", "space_group": "Pmm2", "property": "magnetocrystalline anisotropy and orbital moments", "method": {"name": "r²SCAN with spin–orbit coupling, in the projected form, by second variation, summed by tetrahedra", "program": "dft", "known_error": "On 20 ferromagnetic metals in our tests, given their measured structures and orders, it had the measured easy direction for 16 and the anisotropy constant within a factor of two for 10, but another order can reverse its sign. r²SCAN has no unique form for spins that can tilt. On 60 random magnets with small cells, in the DFT code but with smearing, older PAW data and coarser k-meshes, the spin–orbit part in its multicollinear form, which we trust less, differed from the projected form's by a median of 21%, and had the other sign for 6. In the projected form, second variation came within 10% of self-consistent runs for 56 of the 58 of those that had both."}, "notes": ["The remaining notes are on the crystal's structure and ground state.", "r²SCAN can give a metal moments that are too large, or that the real one lacks, and can choose the wrong order.", "r²SCAN's large moments on Cr made several metals' volumes over 5% too large in our tests."], "structure": {"cell": {"a": 3.814, "b": 4.045, "c": 3.971}, "sites": [["Cr", "1a", 0, 0, 0], ["Cr", "1b", 0, 0.5, 0.4582], ["Fe", "1c", 0.5, 0, 0.5417], ["Ge", "1d", 0.5, 0.5, 0.9933], ["N", "1a", 0, 0, 0.5042]], "relaxed_in": "r²SCAN", "starting_structure": "a calculated one from the Alexandria database"}, "values": {"anisotropy_constant_MJ_per_m3": 1.08, "anisotropy_energy_meV_per_magnetic_atom": 0.14, "easy_axis": "a", "hard_axis": "c", "direction_is_clear_of_the_k_point_error": true, "orbital_moments_μB": {"spins along a": {"Cr1": -0.011, "Cr2": -0.012, "Fe": 0.07, "N": -0.002}, "spins along b": {"Cr1": -0.008, "Cr2": -0.012, "Fe": 0.042, "N": 0.003}}}, "ground_state": {"method": "r²SCAN", "program": "dft", "energy_above_hull_meV_per_atom": 180, "magnetic_order": "antiferromagnetic"}, "notes_on_the_results": {"notes": ["In the calculated order, spins are opposed in all of the Cr1–Fe pairs at 2.64 Å and in all of the Cr1–Cr2 pairs at 2.72 Å. An element's sites are numbered as they come in the structure. The real crystal's pattern can be another.", "Spin–orbit coupling is added to the collinear state by second variation. In r²SCAN the spin moments within atomic spheres are Cr1 ±2.37, Cr2 ±2.51, Fe ±2.44, N ±0.08 μB. The magnetic atoms are taken to be those of Cr1, Cr2 and Fe.", "The easiest direction is a. Spins along b cost 0.138 meV per magnetic atom more, and along c, the hardest, 0.227. The barrier between the first two is K = 1.08 MJ/m³, to within about 0.04 from the k-points and how they are summed.", "In meV per magnetic atom, the energy along b less that along a is made of +0.134 from spin–orbit coupling in second variation with smearing, −0.009 from removing the smearing and +0.013 from the dipolar fields between the atoms (without a sample's shape). Half the change in each element's spin–orbit energy is Cr +0.038, Fe +0.087, Ge +0.010, N −0.002. That splits what two elements cause together equally between them, and would add up to the first part if second order were exact.", "Orbital moments are means over a site's atoms, projected on orthogonalised (Löwdin) atomic orbitals, in second variation, and positive where parallel to the atom's spin.", "The dipolar part is summed over the spin density of the run without spin–orbit coupling. It leaves out each atom's field on itself, taking an atom to be all the points that lie nearest to it. With touching spheres as the atoms, it would be +0.016 meV per magnetic atom, in place of +0.013.", "In its projected form, r²SCAN sees the spin density only along the direction that is being tested, so a tilt of the spins away from that direction has no exchange field.", "The finest k-mesh has 3,600 points. The directions' energies are summed on it by tetrahedra, which have no smearing but converge more slowly with the k-mesh. The density, the spin and orbital moments and the elements' shares have a Gaussian smearing of 0.1 eV. The PAW data and the cutoff, of 561 eV, are the defaults of the DFT code.", "The anisotropy is for 0 K, and includes the dipolar energy. We haven't tested the orbital moments against measurements. The anisotropy belongs to the distorted crystal, and can be quite different in space group P4/mmm, with which the relaxation began.", "The remaining notes are on the crystal's structure and ground state.", "The crystal's relaxation began in space group P4/mmm with 5 atoms in the primitive cell, and didn't keep that symmetry."]}, "run_times": {"this_property": ["r²SCAN single point (10 atoms, 450 k-points, spin-polarised): 66 s on 4 vCPUs (Intel Xeon).", "NumPy and SciPy, dipolar sum over the spin density: 6 s on 4 vCPUs (Intel Xeon).", "r²SCAN single point with force-theorem magnetic anisotropy, continued from the converged state (10 atoms, 450 k-points, 3,600-point k-mesh for the non-self-consistent bands, spin-polarised): 17 min on 4 vCPUs (Intel Xeon).", "Together these used 73 vCPU-minutes."]}}